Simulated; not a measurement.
{"property": "migration barrier of a dopant or an impurity", "host": "YF3", "host_structure": "orthorhombic", "guest": "S", "defect": "interstitial S", "charge": -2, "unpaired_electrons": 0, "choice_of_charge": "A rough first look in r²SCAN tried the charges +2, 0 and −2. This one was taken as the lowest of those over part of the gap. It needn't be the stable one at a given Fermi level.", "definition": "The highest point of the lowest path that was found on which the guest can travel without end in at least one direction, counted from the defect's lowest form (a form is a relaxed local minimum), at a fixed charge and spin. As for diffusion in equilibrium, the path needn't pass through that form, though a guest that starts there has to get out of it first. The guest may take a host atom's site while that atom stays beside it (within 3.3 Å for the lowest form, unless the path has a lower one, and about 4.6 Å on the way, or 0.3 Å more in the larger cell). It leaves out the energy to form the defect, and any trapping at others.", "method": "Plane-wave PAW DFT in our DFT code, on the host's r²SCAN lattice, with the supercell fixed and all atoms free. Forms were relaxed from many starts and joined by climbing-image elastic bands, in r²SCAN at 420 eV, in 64 sites with one mean-value k-point. The search then went on from its low forms and hops in 256 sites with the Γ point. In all it took 171 relaxations and 128 bands in r²SCAN. r²SCAN's barrier is from single points on the deciding structures, at 520 eV with one mean-value k-point. HSE06's adds to each of those the change from r²SCAN to HSE06 in the 64-site cell, where both relaxed the forms and the bands. HSE06 had no search of its own. The barrier has no spin polarisation. Single points at 420 eV, with the searches' k-points, then tested the lowest form and the highest saddle against r²SCAN's triplet and, if that lay under 2.5 eV above, against a start with opposite spins. Warnings about magnetism can come from those. A charged cell has a uniform background, and no correction, which would nearly cancel in a barrier. There is no zero-point, thermal, spin–orbit or added dispersion term.", "known_errors": "Against measured barriers of interstitials, r²SCAN missed 13 in covalent semiconductors, mostly silicon, by 0.11 eV on average (at worst 0.75 too low); 5 of H, Li and He in TiO₂, SnO₂ and In₂O₃ by 0.42 eV on average (at worst 1.15 too low); and 10 loosely measured ones, most in nitrides, by 0.43 eV on average (at worst 1.15 too low). HSE06 did about as well. None was of a halogen or in HfO₂, ZrO₂ or Al₂O₃, and a measured barrier can include trapping or be along a harder direction. The search can miss a lower form or path. A second one, with other random starts and twice the effort, moved 3 of 97 barriers by over 0.1 eV. VASP, on the same structures, came within 0.02 eV of 18 r²SCAN barriers of closed-shell defects in hosts with a gap, on average, and 0.11 at worst.", "migration_barrier_eV": {"r2SCAN": 1.15, "HSE06": 1.02}, "r2SCAN_barrier_is_for_travel": "within the (1 0 0) plane", "directions": {"about": "These are r²SCAN's as relaxed, and those by extent count from form A. Directions and planes are in the conventional cell, and stand for their equivalents, which together may span more dimensions than one path does. All but the lowest had a lighter search, and so are upper bounds.", "r2SCAN_barriers_by_extent_of_travel_eV": {"within the (1 0 0) plane": 1.15, "in all three dimensions": 1.24}, "if_it_never_rests_on_a_host_site": {"r2SCAN_barrier_eV": 1.18, "from_a_form_whose_r2SCAN_energy_is_eV": 0.78, "which_is": "S between the sites. Nearest to the guest are 4 F at 2.59 to 2.71 Å, 4 Y at 2.60 to 2.88 Å and 5 F at 2.91 to 3.20 Å."}}, "path": {"about": "Structures and energies here are r²SCAN's as relaxed, before the final single points, and energies count from form A. A letter stands for all of a form's copies by symmetry, and a hop may be taken either way. Up to five of the lowest forms are listed, with those on the path. Other atoms than those named may lie well off their sites.", "forms": {"A": {"r2SCAN_energy_eV": 0.0, "is": "S 0.5 Å from a site of F, with a displaced F atom 3.1 Å from it. Nearest to the guest are 3 Y at 2.51 to 2.61 Å and at least 9 F at 2.79 to 3.13 Å."}, "B": {"r2SCAN_energy_eV": 0.27, "is": "S 0.3 Å from a site of F, with a displaced F atom 2.9 Å from it. Nearest to the guest are 3 Y at 2.50 to 2.58 Å and 10 F at 2.78 to 3.11 Å."}, "C": {"r2SCAN_energy_eV": 0.37, "is": "S 0.4 Å from a site of F, with a displaced F atom 2.8 Å from it. Nearest to the guest are 4 Y at 2.53 to 2.75 Å and 10 F at 2.78 to 3.12 Å."}, "D": {"r2SCAN_energy_eV": 0.39, "is": "S on a site of F, with a displaced F atom 4.5 Å from it. Nearest to the guest are 3 Y at 2.49 to 2.57 Å and at least 9 F at 2.81 to 3.06 Å."}, "E": {"r2SCAN_energy_eV": 0.41, "is": "S 0.5 Å from a site of F, with a displaced F atom 3.0 Å from it. Nearest to the guest are 4 Y at 2.54 to 2.77 Å and 9 F at 2.72 to 3.06 Å."}, "F": {"r2SCAN_energy_eV": 0.42, "is": "S 0.4 Å from a site of F, with a displaced F atom 3.1 Å from it. Nearest to the guest are 3 Y at 2.53 to 2.63 Å, 10 F at 2.81 to 3.14 Å and 1 Y at 3.11 Å."}, "G": {"r2SCAN_energy_eV": 0.42, "is": "S 0.4 Å from a site of F, with a displaced F atom 3.3 Å from it. Nearest to the guest are 3 Y at 2.55 to 2.58 Å, 8 F at 2.69 to 3.07 Å and at least 1 Y at 2.84 Å."}, "H": {"r2SCAN_energy_eV": 0.57, "is": "S 0.8 Å from a site of F, with a displaced F atom 4.1 Å from it. Nearest to the guest are 4 Y at 2.58 to 2.71 Å and 9 F at 2.69 to 3.13 Å."}, "I": {"r2SCAN_energy_eV": 0.58, "is": "S 0.4 Å from a site of F, with a displaced F atom 4.2 Å from it. Nearest to the guest are 3 Y at 2.54 to 2.57 Å and at least 9 F at 2.77 to 3.03 Å."}, "J": {"r2SCAN_energy_eV": 0.78, "is": "S between the sites. Nearest to the guest are 4 F at 2.59 to 2.71 Å, 4 Y at 2.60 to 2.88 Å and 5 F at 2.91 to 3.20 Å."}, "K": {"r2SCAN_energy_eV": 0.82, "is": "S 0.8 Å from a site of F, with a displaced F atom 2.8 Å from it. Nearest to the guest are 4 Y at 2.54 to 2.69 Å and 9 F at 2.66 to 3.12 Å."}}, "hops": [{"hop": 1, "between": ["A", "D"], "largest_moves": "F by 2.5 Å, F by 2.0 Å and S by 0.5 Å", "r2SCAN_energies_along_it_eV": [0.0, 0.09, 0.15, 0.23, 0.35, 0.41, 0.47, 0.42, 0.39]}, {"hop": 2, "between": ["D", "I"], "largest_moves": "F by 2.3 Å, F by 1.9 Å and F by 1.9 Å", "r2SCAN_energies_along_it_eV": [0.39, 0.47, 0.51, 0.5, 0.54, 0.62, 0.64, 0.62, 0.6, 0.58]}, {"hop": 3, "between": ["J", "I"], "largest_moves": "F by 2.2 Å, F by 1.9 Å and S by 1.3 Å", "r2SCAN_energies_along_it_eV": [0.78, 0.84, 1.05, 0.91, 0.73, 0.63, 0.6, 0.58]}, {"hop": 4, "between": ["J", "K"], "largest_moves": "F by 1.4 Å and S by 1.0 Å", "r2SCAN_energies_along_it_eV": [0.78, 0.87, 0.97, 0.89, 0.82]}, {"hop": 5, "between": ["K", "G"], "largest_moves": "F by 1.4 Å, F by 1.0 Å and S by 0.5 Å", "r2SCAN_energies_along_it_eV": [0.82, 0.86, 0.86, 0.83, 0.68, 0.58, 0.46, 0.42]}, {"hop": 6, "between": ["H", "G"], "largest_moves": "F by 2.5 Å, F by 2.5 Å, S by 2.4 Å, F by 2.0 Å, F by 1.4 Å and F by 1.3 Å", "r2SCAN_energies_along_it_eV": [0.57, 0.63, 0.75, 0.8, 0.99, 1.13, 1.15, 1.0, 0.8, 0.64, 0.42], "is_the_highest": true}, {"hop": 7, "between": ["J", "H"], "largest_moves": "F by 1.3 Å, F by 1.0 Å and S by 1.0 Å", "r2SCAN_energies_along_it_eV": [0.78, 0.78, 0.74, 0.61, 0.57]}], "a_sequence_of_hops_that_repeats": [1, 2, 3, 4, 5, 6, 7, 3, 2, 1], "at_the_highest_saddle": "Nearest to the guest are 3 Y at 2.48 to 2.60 Å and 8 F at 2.72 to 3.04 Å."}, "r2SCAN_as_relaxed_by_sites_in_the_supercell_eV": {"64": 1.24, "256": 1.15, "64, for the larger cell's form and saddle": 1.24}, "structures": {"about": "The cells are the host's r²SCAN ones. The atoms are those within 4.5 Å of the guest, in Å from it, as r²SCAN relaxed them. The saddle needn't lie beside the lowest form.", "space_group": "Pnma (62)", "conventional_cell_ang": [[6.374, 0.0, 0.0], [0.0, 6.862, 0.0], [0.0, 0.0, 4.377]], "supercell_ang": [[12.748, 0.0, -8.754], [-12.748, 0.0, -8.754], [0.0, 13.723, 8.754]], "lowest_form": ["S 0.00 0.00 0.00", "Y 2.38 0.41 0.70", "Y -0.95 0.47 -2.32", "Y -0.99 0.52 2.36", "F -2.45 -0.88 0.99", "F -1.32 -1.85 -1.62", "F 0.87 -0.85 -2.66", "F 1.00 1.90 1.99", "F 1.03 -0.36 2.81", "F -2.32 1.78 0.88", "F 2.07 -1.83 1.32", "F -0.26 -3.01 0.69", "F 2.53 -1.61 -0.89", "F 0.96 1.77 -2.48", "F -1.18 2.62 -1.40", "F 2.08 2.63 -0.20", "Y 0.78 -2.87 -1.61", "F -3.17 0.46 -1.57", "F -1.09 -1.70 3.02", "F 3.30 0.65 -1.48", "Y -2.42 -2.95 0.03", "F -0.25 3.92 0.67", "Y 0.86 -2.93 2.75", "Y -4.14 0.47 0.53", "F -1.18 2.69 3.03", "Y 0.74 3.86 -1.58", "F -2.25 -0.77 -3.67", "F -3.19 0.52 2.96", "Y 2.29 0.47 -3.80", "F 3.39 0.50 2.90", "F 4.34 -0.78 0.85"], "highest_saddle": ["S 0.00 0.00 0.00", "Y 0.27 2.01 -1.42", "Y -1.39 -1.72 1.12", "Y 1.90 -1.59 -0.80", "F -1.53 0.49 2.19", "F 1.32 2.27 0.76", "F 0.75 -1.91 1.88", "F 2.22 0.67 -1.65", "F -0.04 -2.99 -0.32", "F 0.41 -1.66 -2.48", "F -2.15 2.00 -0.73", "F -1.16 0.64 -2.74", "F 3.17 -0.30 0.68", "F -2.45 -1.65 -1.46", "F -3.27 -0.37 0.66", "F 2.01 0.54 2.82", "Y 0.13 1.80 3.08", "F -1.15 3.06 1.67", "Y -3.05 1.80 1.34", "F -0.03 -0.34 4.00", "Y -1.42 -1.57 -3.46", "Y 3.35 1.86 1.47", "F -0.07 4.07 -0.54", "F 2.66 -1.55 -2.84", "F 2.17 3.24 -1.58", "F 1.21 1.92 -3.62", "F 3.12 -2.89 0.72", "F -2.38 -1.74 3.15", "F -1.14 3.18 -2.75", "F -1.18 -3.86 1.81", "Y 1.82 -1.63 3.72", "F -3.28 -2.94 0.69"]}, "warnings_in_any_run_including_those_set_aside": {"cutoff_below_recommended": "The cutoff of 420 eV is below the recommended 500 eV.", "changed_orbitals": "An atom's p, d or f electrons moved to other orbitals or atoms between two SCF runs.", "neb_end_point": "The first end point has a residual force of 0.631 eV/Å, so the barrier from this end point is underestimated."}, "run_times": ["a first look at one charge, with several r²SCAN relaxations side by side, in our DFT code (65 atoms): 230 s on 16 vCPUs (AMD EPYC).", "a stretch of the search, which is many r²SCAN relaxations and elastic bands, in our DFT code, 4 runs (65 to 257 atoms): 2,411 to 6,645 s each on 16 vCPUs (AMD EPYC).", "r²SCAN single point, in our DFT code, 2 runs (65 atoms): 15 to 21 s each on 16 vCPUs (AMD EPYC).", "r²SCAN single point, at the higher cutoff and on the finer mesh, in our DFT code, 6 runs (257 atoms): 79 to 117 s each on 16 vCPUs (AMD EPYC).", "relaxations in r²SCAN and then in HSE06, in our DFT code (65 atoms): 59 s on 16 vCPUs (AMD EPYC).", "elastic bands in r²SCAN and then in HSE06, with their ends' relaxations, in our DFT code, 5 runs (65 atoms): 207 to 456 s each on 16 vCPUs (AMD EPYC).", "HSE06 single point, in our DFT code (65 atoms): 40 s on 16 vCPUs (AMD EPYC).", "r²SCAN single points that test a closed shell against spin-polarised states, in our DFT code, 3 runs (65 to 257 atoms): 38 to 248 s each on 16 vCPUs (AMD EPYC)."]}